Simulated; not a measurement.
{"formula": "GeO", "space_group": "Pca2_1", "property": "doping limits", "method": {"name": "r²SCAN+rVV10 supercells of the charged native defects, at one k-point, corrected for their size, and set against HSE06's band edges", "program": "VASP 6.6.1, with our DFT code for the band edges and the permittivity, and pydefect 0.10.1 for the correction", "known_error": "Where two crystals' limits differed by 0.75 eV or more, the one with the lower value had reached the higher measured carrier density in 26 of 26 p-type pairs, mostly against three oxides, and 36 of 47 n-type ones, and in wide gaps the limits can be too hopeful by 0.7 eV or more."}, "notes": ["The limits are from vacancies of Ge and O; interstitial Ge and O; the antisites O on Ge and Ge on O. Net charges are in brackets, with any spin. With its electrons paired, each is taken at its usual charges, or, if it has none, at growing charges of both signs, up to one that is too great for it, and beyond 4 only as far as its ions' full charges lead. Unpaired electrons are tried where one of those states has a level for them. A listed state needn't be the defect's stable one anywhere in the gap, and at a high charge may include carriers that the host traps beside it. The supercell has 64 atoms, and its images lie 10.5 Å apart. There, at one mean-value k-point, away from Γ, VASP relaxed 38 defect structures with PBEsol, and then, with r²SCAN+rVV10, each defect's best at each charge that it held. A relaxation stops, often at its first step in the second functional, once it is predicted to gain under 4 meV more in the first or 8 meV in the second, and that gain is counted. One that runs out of steps may have up to 50 meV left. The size correction (after Kumagai and Oba) uses a static permittivity of 8.1 to 11.7 by axis.", "A limit is the Fermi level at which the first of these native defects costs nothing, and says nothing of whether a dopant dissolves or is shallow.", "The remaining notes are on the crystal's structure and ground state.", "The gap in r²SCAN+rVV10 is typically 20 to 30% too narrow, by our tests."], "caution": "Some of these results are doubtful; see the notes after them.", "values": {"host_band_gap_eV": 2.71, "p_type_limit_above_valence_band_eV": -0.66, "n_type_limit_below_conduction_band_eV": 1.0, "growth_for_these_limits": "the only one that competing phases leave"}, "structure": {"cell": {"a": 5.054, "b": 5.268, "c": 4.739}, "sites": [["Ge", "4a", 0.0372, 0.22, 0], ["O", "4a", 0.1232, 0.0951, 0.369]], "relaxed_in": "r²SCAN+rVV10", "starting_structure": "a guess, made by putting other elements into another crystal's structure, and relaxing or resizing it with learned potentials"}, "ground_state": {"method": "r²SCAN+rVV10", "program": "our DFT code", "energy_above_hull_meV_per_atom": 170, "magnetic_order": "none"}, "notes_on_the_results": {"notes": ["Aligned by the mean electrostatic potential, HSE06's valence-band top lies 0.26 eV below r²SCAN+rVV10's, and its conduction-band bottom 0.29 eV above r²SCAN+rVV10's, whose gap is 2.16 eV with the supercell's settings. The chemical potentials are bounded by the crystal's competing phases, calculated in our DFT code with r²SCAN+rVV10 at 0 K, and by O₂ at 1000 K and 1 bar, with free energies from CODATA and the NIST-JANAF tables. Any lower form of its own formula is ignored. These energies put the crystal 170 meV per atom above its competing phases of other formulas, so it is taken as level with them, which narrows the chemical potentials' range or fixes them. No growth is in equilibrium with so unstable a crystal. Its own atoms' chemical potentials are on average 0.17 eV higher than those that are used, and one element's may be many times that, which could shift a limit either way.", "p-type limit: −0.66 eV, counted from the valence-band top into the gap, and so inside the band. Only with the Fermi level there would the O vacancy (2+) cost nothing. This is with chemical potentials, counted from the elements at 0 K, of 0.00 eV for Ge and −2.85 eV for O, in equilibrium with elemental Ge and solid GeO₂ from the Materials Project.", "In that growth, with the Fermi level at the valence-band top, the formation energies, in the order in which the donors would pin it, are 1.32 eV for the O vacancy (2+), 2.98 eV for Ge on O (4+), 2.26 eV for Ge on O (3+, spin 1/2), 2.31 eV for interstitial Ge (3+, spin 1/2), 3.09 eV for interstitial Ge (4+), 1.79 eV for interstitial Ge (2+), 1.91 eV for Ge on O (2+, spin 1), 1.12 eV for the O vacancy (+, spin 1/2), 1.78 eV for Ge on O (+, spin 1/2) and 2.44 eV for interstitial Ge (+, spin 1/2). Where a defect costs more at a greater charge, by these energies it never takes that charge with the Fermi level in the gap. Around the O vacancy (2+), its 3 nearest Ge (at first 1.92 to 1.95 Å away) move about 0.6 Å outwards.", "n-type limit: 1.00 eV, counted from the conduction-band bottom into the gap. With the Fermi level there, the Ge vacancy (2−) costs nothing. This is in the same growth.", "In that growth, with the Fermi level at the conduction-band bottom, the formation energies, in the order in which the acceptors would pin it, are −2.01 eV for the Ge vacancy (2−), −1.43 eV for interstitial O (2−), −2.39 eV for O on Ge (4−), −0.70 eV for O on Ge (2−), −1.02 eV for O on Ge (3−, spin 1/2), 0.32 eV for interstitial O (−, spin 1/2), 0.66 eV for Ge on O (2−) and 1.31 eV for Ge on O (−, spin 1/2). Around the Ge vacancy (2−), its 3 nearest O (at first 1.92 to 1.95 Å away) move about 0.2 Å outwards.", "HSE06 often falls short in a gap this wide. DD-RSH-CAM, a hybrid whose exact exchange follows the crystal's screening in r²SCAN, puts the band edges 3.2 eV apart, by our DFT code and without spin–orbit coupling. In oxides that is often 0.5 eV or more too wide. With its edges in place of HSE06's, the same defects would give a p-type limit of −0.36 eV and an n-type limit of 1.23 eV. In our tests on four oxides and nitrides, published n-type limits lay within about 0.2 eV of DD-RSH-CAM's, and three p-type ones between the two hybrids'.", "O on Ge (2+) and O on Ge (+) are left out, since each doesn't hold that charge here, and takes electrons from the valence band or from distant atoms. Ge on O (4−) and Ge on O (3−) are left out, since each doesn't hold that charge here, and gives electrons to the conduction band or to distant atoms. Whether a defect holds a charge was tested only in PBEsol or r²SCAN, so a state that is left out might be held with the Fermi level between r²SCAN's band edge and HSE06's. The p-type limit lies beyond r²SCAN's own band edge, so such a state could pin the Fermi level sooner."]}, "run_times": {"this_property": ["Our DFT code, r²SCAN single point, 2 runs (8 atoms): 8 s (96 k-points) and 16 s (300 k-points) on 4 vCPUs (AMD EPYC).", "Our DFT code, r²SCAN single point with band energies, 2 runs (8 atoms, 96 k-points): 10 s (bands at 21 k-points) and 19 s (bands at 114 k-points) on 4 vCPUs (AMD EPYC).", "Our DFT code, HSE06 single point with band energies (8 atoms, 5×5×5 k-mesh, bands at 2 k-points): 34 s on 16 vCPUs (AMD EPYC).", "Our DFT code, r²SCAN single point with band energies (8 atoms, 192 k-points, bands at 4 k-points): 9 s on 4 vCPUs (AMD EPYC).", "Our DFT code, r²SCAN DFPT Γ-point phonons, permittivity and Born charges with their ground state (8 atoms, 108 k-points, further k-points of its own for the field's response): 20 s on 16 vCPUs (AMD EPYC).", "pydefect, finite-size charge corrections, 57 runs: 2 to 3 s each on 4 vCPUs (AMD EPYC), summing to 2.2 min.", "Our DFT code, r²SCAN DFPT permittivity and Born charges with their ground state (8 atoms, 108 k-points, further k-points of its own for the field's response): 10 s on 16 vCPUs (AMD EPYC).", "Our DFT code, RPA@r²SCAN dielectric matrix at one q-point with its ground state (8 atoms, 4 k-points, 1,133 empty bands, 150 eV screening cutoff): 14 s on 16 vCPUs (AMD EPYC).", "Our DFT code, DD-RSH-CAM single point (8 atoms, 5×5×5 k-mesh): 39 s on 16 vCPUs (AMD EPYC).", "Our DFT code, DD-RSH-CAM's screened stand-in single point with band energies (8 atoms, 5×5×5 k-mesh, bands at 2 k-points): 57 s on 16 vCPUs (AMD EPYC).", "Its runs, timed or not, include those on the perfect crystal, and any on an element, but not those behind its hull of competing phases."]}}